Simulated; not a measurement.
{"formula": "La6Ti2O5S8", "space_group": "P2_1/m", "property": "electric field gradients and quadrupole couplings", "method": {"name": "r²SCAN", "program": "dft", "known_error": "In our tests on 74 crystals, 83 quadrupole couplings of various elements lay typically 10% from the measured ones, and within 25% four times in five, though small ones can be far off."}, "notes": ["The gradients are for atoms at rest. Vzz is the tensor's principal value of largest size. A coupling is the size of eQVzz/h, for the isotope's tabulated quadrupole moment Q (Stone, IAEA, INDC(NDS)-0833, 2021). A site's number counts its element's sites in the structure's order.", "The remaining notes are on the crystal's structure and ground state.", "The gap in r²SCAN is typically 20 to 30% too narrow, by our tests."], "caution": "Some of these results are doubtful; see the notes after them.", "values": {"sites": {"La1": {"Vzz_1e21_V_per_m2": 5.83, "asymmetry": 0.48, "Vzz_axis": "along a", "isotope": "139La", "quadrupole_coupling_size_MHz": 29.0, "highest_NQR_line_MHz": 6.07}, "La2": {"Vzz_1e21_V_per_m2": -4.41, "asymmetry": 0.45, "Vzz_axis": "along b", "isotope": "139La", "quadrupole_coupling_size_MHz": 21.9, "highest_NQR_line_MHz": 4.61}, "La3": {"Vzz_1e21_V_per_m2": -5.82, "asymmetry": 0.71, "Vzz_axis": "along b", "isotope": "139La", "quadrupole_coupling_size_MHz": 29.0, "highest_NQR_line_MHz": 5.88}, "La4": {"Vzz_1e21_V_per_m2": -15.0, "asymmetry": 0.69, "Vzz_axis": "along b", "isotope": "139La", "quadrupole_coupling_size_MHz": 74.5, "highest_NQR_line_MHz": 15.2}, "La5": {"Vzz_1e21_V_per_m2": -9.66, "asymmetry": 0.33, "Vzz_axis": "at 38° to its shortest bond (to O)", "isotope": "139La", "quadrupole_coupling_size_MHz": 48.1, "highest_NQR_line_MHz": 10.2}, "La6": {"Vzz_1e21_V_per_m2": -7.05, "asymmetry": 0.74, "Vzz_axis": "at 55° to its shortest bond (to O)", "isotope": "139La", "quadrupole_coupling_size_MHz": 35.1, "highest_NQR_line_MHz": 7.09}, "Ti1": {"Vzz_1e21_V_per_m2": 5.7, "asymmetry": 0.76, "isotope": "49Ti", "quadrupole_coupling_size_MHz": 34.0, "highest_NQR_line_MHz": 6.85}, "Ti2": {"Vzz_1e21_V_per_m2": -4.93, "asymmetry": 0.2, "isotope": "49Ti", "quadrupole_coupling_size_MHz": 29.4, "highest_NQR_line_MHz": 6.28}, "O1": {"Vzz_1e21_V_per_m2": 1.96, "asymmetry": 0.37, "isotope": "17O", "quadrupole_coupling_size_MHz": 1.22, "highest_NQR_line_MHz": 0.355}, "O2": {"Vzz_1e21_V_per_m2": 0.84, "asymmetry": 0.09, "isotope": "17O", "quadrupole_coupling_size_MHz": 0.52, "highest_NQR_line_MHz": 0.156}, "O3": {"Vzz_1e21_V_per_m2": -2.44, "asymmetry": 0.31, "isotope": "17O", "quadrupole_coupling_size_MHz": 1.51, "highest_NQR_line_MHz": 0.445}, "O4": {"Vzz_1e21_V_per_m2": -0.76, "asymmetry": 0.64, "isotope": "17O", "quadrupole_coupling_size_MHz": 0.472, "highest_NQR_line_MHz": 0.133}, "O5": {"Vzz_1e21_V_per_m2": 2.14, "asymmetry": 0.77, "isotope": "17O", "quadrupole_coupling_size_MHz": 1.33, "highest_NQR_line_MHz": 0.364}, "S1": {"Vzz_1e21_V_per_m2": 1.67, "asymmetry": 0.7, "isotope": "33S", "quadrupole_coupling_size_MHz": 2.81, "highest_NQR_line_MHz": 1.52}, "S2": {"Vzz_1e21_V_per_m2": 1.09, "asymmetry": 0.27, "isotope": "33S", "quadrupole_coupling_size_MHz": 1.82, "highest_NQR_line_MHz": 0.923}, "S3": {"Vzz_1e21_V_per_m2": -4.67, "asymmetry": 0.06, "isotope": "33S", "quadrupole_coupling_size_MHz": 7.84, "highest_NQR_line_MHz": 3.92}, "S4": {"Vzz_1e21_V_per_m2": -1.49, "asymmetry": 0.42, "isotope": "33S", "quadrupole_coupling_size_MHz": 2.5, "highest_NQR_line_MHz": 1.29}, "S5": {"Vzz_1e21_V_per_m2": -1.34, "asymmetry": 0.65, "isotope": "33S", "quadrupole_coupling_size_MHz": 2.26, "highest_NQR_line_MHz": 1.21}, "S6": {"Vzz_1e21_V_per_m2": -2.75, "asymmetry": 0.04, "isotope": "33S", "quadrupole_coupling_size_MHz": 4.61, "highest_NQR_line_MHz": 2.3}, "S7": {"Vzz_1e21_V_per_m2": -1.3, "asymmetry": 0.5, "isotope": "33S", "quadrupole_coupling_size_MHz": 2.19, "highest_NQR_line_MHz": 1.14}, "S8": {"Vzz_1e21_V_per_m2": 1.5, "asymmetry": 0.87, "isotope": "33S", "quadrupole_coupling_size_MHz": 2.52, "highest_NQR_line_MHz": 1.41}}}, "structure": {"cell": {"a": 12.765, "b": 4.011, "c": 16.493, "beta": 97.1}, "sites": [["La", "2e", 0, 0.25, 0.1198], ["La", "2e", 0.0679, 0.25, 0.3828], ["La", "2e", 0.3958, 0.25, 0.3735], ["La", "2e", 0.6146, 0.25, 0.1026], ["La", "2e", 0.6804, 0.25, 0.8516], ["La", "2e", 0.7297, 0.25, 0.3975], ["Ti", "2e", 0.156, 0.25, 0.732], ["Ti", "2e", 0.442, 0.25, 0.7268], ["O", "2e", 0.2886, 0.25, 0.6927], ["O", "2e", 0.4541, 0.25, 0.8387], ["O", "2e", 0.5666, 0.25, 0.2817], ["O", "2e", 0.5836, 0.25, 0.7136], ["O", "2e", 0.8475, 0.25, 0.283], ["S", "2e", 0.0878, 0.25, 0.5681], ["S", "2e", 0.1969, 0.25, 0.8725], ["S", "2e", 0.2252, 0.25, 0.2312], ["S", "2e", 0.392, 0.25, 0.0348], ["S", "2e", 0.4308, 0.25, 0.5618], ["S", "2e", 0.7642, 0.25, 0.5761], ["S", "2e", 0.8872, 0.25, 0.9541], ["S", "2e", 0.9723, 0.25, 0.7452]], "relaxed_in": "r²SCAN", "starting_structure": "a calculated one from the Materials Project"}, "ground_state": {"method": "r²SCAN", "program": "dft", "energy_above_hull_meV_per_atom": 3, "magnetic_order": "none"}, "notes_on_the_results": {"notes": ["Where the asymmetry is near 1, Vzz's sign and axis say little."]}, "run_times": {"this_property": ["r²SCAN single point with electric field gradients (42 atoms, 48 k-points): 25 s on 16 vCPUs (AMD EPYC)."]}}